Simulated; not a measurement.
{"formula": "V6MnGa5", "space_group": "Cmmm", "property": "relaxed structure and formation energy", "method": {"name": "r²SCAN", "program": "dft", "known_error": "On magnetic metals in our tests, it missed measured formation enthalpies by 0.08 eV per atom and volumes by 2% on average. Its competing phases and elements may have used any of our builds. Put on one zero, their energies agreed within 0.13 meV per atom in nine of ten, but about one magnetic run in fifty ended in another state."}, "notes": ["A learned potential took the relaxation's first steps, and DFT finished it. No distortion of lower symmetry was looked for, except any that an order of spins or orbitals brings, so the crystal may be unstable against one.", "The hull is built from a list of measured and predicted phases of these elements, in the same method. Most of those were relaxed by a learned potential and then loosely by DFT, which in a few left the potential's cell as it was.", "In our tests the cohesive energies of 22 transition metals missed by 0.4 eV per atom on average, and a compound carries its elements' errors in proportion.", "The states at the Fermi level are averaged over about 0.1 eV.", "A label such as V1 counts that element's sites, in the structure's order.", "The formation energy is relative to bcc V, antiferromagnetic δ-Mn (lower in r²SCAN than its usual form) and α-Ga.", "Our list of phases has no other structure of this formula, so none was compared.", "r²SCAN can give a metal moments that are too large, or that the real one lacks, and can choose the wrong order.", "r²SCAN's large moments on V made several metals' volumes over 5% too large in our tests."], "structure": {"cell": {"a": 3.997, "b": 10.504, "c": 8.063}, "sites": [["V", "4k", 0, 0, 0.2569], ["V", "8n", 0, 0.3364, 0.2507], ["Mn", "2b", 0.5, 0, 0], ["Ga", "2c", 0.5, 0, 0.5], ["Ga", "4i", 0, 0.1593, 0], ["Ga", "4j", 0, 0.1682, 0.5]], "relaxed_in": "r²SCAN", "before_relaxation": {"source": "a calculated one from the Alexandria database", "space_group": "Cmmm", "cell": {"a": 3.877, "b": 11.032, "c": 7.689}, "sites": [["V", "4k", 0, 0, 0.2548], ["V", "8n", 0, 0.3402, 0.2345], ["Mn", "2b", 0.5, 0, 0], ["Ga", "2c", 0.5, 0, 0.5], ["Ga", "4i", 0, 0.1544, 0], ["Ga", "4j", 0, 0.1712, 0.5]]}}, "values": {"formation_energy_eV_per_atom": -0.287, "energy_above_hull_meV_per_atom": 12, "cohesive_energy_eV_per_atom": 4.08, "band_gap_eV": 0.0, "states_at_fermi_level_per_eV_per_atom": 0.35, "unenhanced_sommerfeld_coefficient_mJ_per_K2_per_mol_of_atoms": 0.82, "density_g_per_cm3": 6.96, "volume_Å3_per_atom": 14.11, "magnetic_order": "antiferromagnetic", "kind_of_order_is_decided_in_this_method": true, "net_moment_μB_per_formula_unit": 0.0, "dimensions_of_bonding": 3, "is_polar": false, "nearest_neighbours_Å": {"Mn–Ga": 2.61, "Ga–Ga": 2.64, "V–Ga": 2.64, "V–V": 2.64}, "neighbours": {"V1": "4 V at 2.64 Å, 6 Ga (2 at 2.64, 2 at 2.66 and 2 at 2.80 Å) and 2 Mn at 2.88 Å [cuboctahedron]", "V2": "4 V (2 at 2.64 and 2 at 2.70 Å), 7 Ga at 2.64 to 2.84 Å and 1 Mn at 2.65 Å [cuboctahedron]", "Mn": "4 Ga at 2.61 Å and 8 V (4 at 2.65 and 4 at 2.88 Å) [cuboctahedron]", "Ga1": "8 V (4 at 2.64 and 4 at 2.80 Å) and 4 Ga at 2.67 Å [cuboctahedron]", "Ga2": "2 Mn at 2.61 Å, 8 V (2 at 2.66, 2 at 2.75 and 4 at 2.84 Å) and 2 Ga at 2.76 Å [cuboctahedron]", "Ga3": "4 Ga (2 at 2.64 and 2 at 2.67 Å) and 8 V (2 at 2.64, 2 at 2.68 and 4 at 2.83 Å) [cuboctahedron]"}, "shortest_distances_of_other_pairs_Å": {"Mn–Mn": 4.0}, "lowest_mixture_of_other_formulas": [{"formula": "VGa", "space_group": "P4/mmm", "share_of_atoms": 0.667, "formation_energy_eV_per_atom": -0.301, "structure_is_by_analogy": true}, {"formula": "V3Ga", "space_group": "Fm-3m", "share_of_atoms": 0.167, "formation_energy_eV_per_atom": -0.278, "structure_is_from": "our own calculations"}, {"formula": "Mn2VGa", "space_group": "Fm-3m", "share_of_atoms": 0.167, "formation_energy_eV_per_atom": -0.311, "structure_is_from": "the Materials Project"}], "energy_above_that_mixture_meV_per_atom": 12}, "run_times": {"relaxation_and_ground_state": ["The learned potential PET-OMat, first guess at the structure, which DFT may not use (12 atoms): 12 s on 4 vCPUs (Intel Xeon).", "r²SCAN single point, 2 runs (12 atoms, 72 k-points, spin-polarised): 70 s to 2.9 min each on 4 vCPUs (AMD EPYC).", "r²SCAN single point, 3 runs (spin-polarised): from 45 s (12 atoms, 288 k-points, light settings) to 2.9 min (24 atoms, 40 k-points) on 16 vCPUs (AMD EPYC), summing to 4.5 min.", "r²SCAN relaxation, 6 runs (spin-polarised): from 18 s (12 atoms, 288 k-points, 4 steps) to 2.6 min (24 atoms, 144 k-points, 12 steps) on 16 vCPUs, summing to 4.8 min.", "r²SCAN single point, 44 runs (spin-polarised): from 8 s to 41 s (both of those: 12 atoms, 288 k-points, light settings) on 16 vCPUs, summing to 14 min.", "r²SCAN single point, with its SCF unconverged (24 atoms, 40 k-points, spin-polarised): 6.7 min on 4 vCPUs (AMD EPYC).", "r²SCAN single point with band energies (24 atoms, 320 k-points, bands at 123 k-points, spin-polarised): 72 s on 16 vCPUs (AMD EPYC).", "Together these used 7.4 vCPU-hours."]}}